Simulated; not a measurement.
{"property": "XPS core-level shifts at a defect", "host": "bixbyite In₂O₃", "formula": "In2O3", "space_group": "Ia-3", "defect": "Se on a site of O", "symbol": "Se_O(0)", "charge": 0, "series": ["Core-level shifts of the host's atoms around a guest on a site of O in bixbyite In₂O₃"], "method": "Every value is calculated by DFT, and not measured, in the plane-wave PAW program VASP 6.6.1. The cell has 160 sites, on a lattice from r²SCAN in our DFT code, with one mean-value k-point, a cutoff of 410 eV and the PAW files In_d, O and Se_GW. The start is the lowest state of this charge in an earlier search of many sites, shapes and spins, in r²SCAN and HSE06. Its relaxation is in the meta-GGA r²SCAN, as a closed shell. That state's bonds, charges and core levels are used to choose at most three atoms, within 5.5 Å of the defect. On that structure, r²SCAN, the screened hybrid HSE06 and the GGA PBEsol give each one's binding energy as the difference of two total energies (ΔSCF), without and with a whole core hole. Its electron leaves the cell, the valence electrons relax, and the atoms and the other core electrons are held. The hole has no spin, and there is no spin–orbit coupling. Such an energy holds a constant of the PAW file, so only its shift is given, from a reference in the same supercell. Our own code aligns each cell with the perfect one by its far atoms' core levels, and takes out the potential of a charged defect's images, as Kumagai and Oba's point charges (Phys. Rev. B 89, 195205) in the crystal's calculated static permittivity. Bader charges are from critic2, with the smooth valence density summed in the whole density's basins, so they can differ from all-electron ones. The warm-ups start from neutral atoms' density, which in a charged cell draws a harmless warning from VASP's mixer (BRMIX).", "definitions": "A positive shift is to a higher binding energy. It's that between two peaks of one sample, with one Fermi level, in the limit of few defects. A defect that moves the Fermi level also moves all the peaks together, which isn't counted. A charged defect's own potential is counted, with no screening by free carriers or by a nearby defect of the other sign. The initial-state part is from the Kohn–Sham core level in the ground state, and the screening part is the rest, which is negative where the electrons screen the hole better than at the reference. The final state is the one that an SCF with a closed shell reached, and there are no satellites, widths or intensities. Few atoms lie beside a dilute defect, so a shift doesn't show that its peak could be seen. A small v is a vacancy.", "lab_check": "This method missed its lab check, whose mark was a mean miss of 25%. On 36 shifts of a host's atom with one or two known bonds changed, r²SCAN's mean miss was 0.63 eV, or 56% of the measured shifts' mean size (59% in HSE06 and 52% in PBEsol). Of the 34 that were measured at 0.3 eV or more, it gave 33 the right sign and 1 almost no shift, but it gave the smaller shift of Si–H in silicon the wrong sign. All are lines of O, C, Si, Ge or As, so no metal's line was checked, and none was measured at a lone defect in a bulk crystal. They are of the same bond at a surface, at an interface or in a film, where its strain, screening and charge differ. Our shift was too large in 13 of the 14 where our defect was charged (mostly O–H), and too small in 15 of the 22 where it was neutral. On 6 shifts between two forms of a guest, mostly in heavily doped or implanted samples, r²SCAN's mean miss was 2.55 eV (89%), with every sign right. Most of that miss is from two shifts in SiO₂ between forms of opposite charge, which it made about 2.5 times too large.", "known_error": "In our tests in r²SCAN, a cell about twice as large moved 35 shifts at 16 charged defects by a mean 0.02 eV (1.5% of their mean size) and at most 0.08, and 12 shifts at 6 neutral ones by a mean 0.04 eV (6%) and at most 0.15, at a deep defect in silicon. A cutoff of 600 eV with harder PAW files for the light elements moved 20 shifts by a mean 0.01 eV (0.7%). Like atoms' core levels in the perfect cells differ by up to 0.04 eV, and mostly by under 0.01, so a shift of under 0.1 eV means little. Searching 47 defects again, with three times the random moves, found a state that was over 0.1 eV lower at 5 of their 154 stable charges (3%), all in oxides.", "notes": ["Se's own line isn't given, as this defect is the reference for Se's other forms in this crystal."], "lines": [{"line": "In 3d", "atom": "In3", "which": "the In whose bonds the defect changes most, or one of several such, which is on or near a site of its own, 2.5 Å from the nearest part of the defect", "neighbours_in_r²SCAN": "5 O at 2.08 to 2.24 Å and 1 Se at 2.49 Å", "Bader_charge_in_r²SCAN_e": 1.82, "against": "the line of In on the same kind of site in the perfect crystal", "shift_eV": {"r²SCAN": 0.13, "HSE06": 0.12, "PBEsol": 0.14}, "shift_from_the_mean_line_of_all_its_sites_eV": {"r²SCAN": 0.09, "HSE06": 0.08, "PBEsol": 0.1}, "agreement_between_methods": "The three methods agree on the sign. They span 0.02 eV, or 15% of their mean size.", "parts_in_r²SCAN_eV": {"initial_state": 0.32, "screening": -0.19}, "alignment_and_images_included_in_r²SCAN_eV": 0.09, "reference_sites_in_r²SCAN": [{"is_this_atom's": true, "share": 0.25, "neighbours": "6 O at 2.18 Å", "Bader_charge_e": 1.94, "shift_from_the_mean_eV": -0.04}, {"share": 0.75, "neighbours": "6 O at 2.13 to 2.23 Å", "Bader_charge_e": 1.93, "shift_from_the_mean_eV": 0.01}]}, {"line": "O 1s", "atom": "O17", "which": "of the O at and around the defect, the one with the largest initial-state shift, which is on or near a site of its own, 4.3 Å from the nearest part of the defect", "neighbours_in_r²SCAN": "4 In at 2.09 to 2.25 Å", "Bader_charge_in_r²SCAN_e": -1.27, "against": "the line of O in the perfect crystal", "shift_eV": {"r²SCAN": 0.32, "HSE06": 0.33, "PBEsol": 0.31}, "agreement_between_methods": "The three methods agree on the sign. They span 0.02 eV, or 6% of their mean size.", "parts_in_r²SCAN_eV": {"initial_state": 0.27, "screening": 0.05}, "alignment_and_images_included_in_r²SCAN_eV": 0.09, "reference_sites_in_r²SCAN": [{"neighbours": "4 In at 2.13 to 2.23 Å", "Bader_charge_e": -1.29}]}, {"line": "O 1s", "atom": "O6", "which": "of the O at and around the defect, the one with the largest negative initial-state shift, which is on or near a site of its own, 2.8 Å from the nearest part of the defect", "neighbours_in_r²SCAN": "4 In at 2.14 to 2.28 Å", "Bader_charge_in_r²SCAN_e": -1.28, "against": "the line of O in the perfect crystal", "shift_eV": {"r²SCAN": -0.32, "HSE06": -0.32, "PBEsol": -0.26}, "agreement_between_methods": "The three methods agree on the sign. They span 0.06 eV, or 20% of their mean size.", "parts_in_r²SCAN_eV": {"initial_state": -0.22, "screening": -0.1}, "alignment_and_images_included_in_r²SCAN_eV": 0.09, "reference_sites_in_r²SCAN": [{"neighbours": "4 In at 2.13 to 2.23 Å", "Bader_charge_e": -1.29}]}], "structure_in_r²SCAN": {"shape": "One Se lies 0.30 Å from a 4-fold site of O, with 4 In at 2.41 to 2.57 Å and 4 O at 2.81 to 3.07 Å.", "largest_force_eV_per_Å": 0.02, "triplet_above_the_closed_shell_at_this_structure_and_k_point_eV": 1.95, "nearest_and_most_shifted_atoms": {"columns": "atom, x, y and z (Å from the defect's middle), Bader charge (e), and initial-state shift (eV; In 3d and O 1s) from its own site in the perfect crystal, or for one of the defect's own atoms from its reference", "rows": ["Se1 0.000 0.000 0.000 -0.79 –", "In2 -1.968 0.944 -1.025 +1.79 +0.28", "In3 1.445 0.833 1.850 +1.82 +0.32", "In4 1.458 -1.940 -0.622 +1.82 +0.27", "In5 -1.310 -1.427 1.690 +1.81 +0.31", "O6 -0.179 1.867 -2.088 -1.28 -0.22", "O7 2.796 -0.558 0.723 -1.29 -0.09", "O8 -2.980 -0.587 0.307 -1.29 -0.16", "O9 -0.142 -2.983 0.712 -1.29 -0.14", "O10 0.316 -0.609 3.048 -1.28 +0.00", "O11 2.299 -0.654 -2.097 -1.28 -0.04", "O12 2.296 2.271 0.368 -1.29 -0.12", "O13 -2.487 2.208 0.693 -1.28 +0.06", "O14 -0.145 2.170 2.673 -1.29 -0.05", "O15 0.300 -2.897 -2.097 -1.28 +0.06", "O16 -2.501 -0.521 -2.525 -1.28 +0.06", "O17 2.658 -3.384 0.294 -1.27 +0.27", "O18 -3.001 2.348 -2.165 -1.28 +0.22", "O19 2.655 1.860 3.187 -1.28 +0.25"]}, "primitive_cell_Å": ["5.0785 5.0785 5.0785", "5.0785 -5.0785 -5.0785", "-5.0785 5.0785 -5.0785"], "supercell_matrix": [[-1, 1, 0], [-1, -1, -2], [-1, -2, -1]], "nearest_image_Å": 14.4}, "run_times": ["r²SCAN relaxation in VASP, with core levels and a triplet's single point (160 atoms): 1,038 s on 16 vCPUs (AMD EPYC).", "r²SCAN relaxation of the perfect cell in VASP, with core levels and Bader charges (160 atoms): 545 s on 16 vCPUs (AMD EPYC).", "r²SCAN single point in VASP, and its Bader charges in critic2, 2 runs (160 atoms): 461 to 965 s each on 16 vCPUs (AMD EPYC, Intel Xeon).", "r²SCAN single points without a core hole and with each, in VASP, from a semilocal warm-up, 3 runs (160 atoms): 1,473 to 2,590 s each on 16 vCPUs (AMD EPYC, Intel Xeon).", "HSE06 single point without a core hole, in VASP, from a semilocal warm-up, 2 runs (160 atoms): 1,614 to 2,959 s each on 16 vCPUs (AMD EPYC, Intel Xeon).", "HSE06 single point with a core hole, in VASP, from a semilocal warm-up, 6 runs (160 atoms): 1,408 to 2,868 s each on 16 vCPUs (AMD EPYC, Intel Xeon).", "PBEsol single points without a core hole and with each, in VASP, from a semilocal warm-up, 3 runs (160 atoms): 446 to 1,126 s each on 16 vCPUs (AMD EPYC).", "PBEsol single point without a core hole, in VASP, from a semilocal warm-up (160 atoms): 215 s on 16 vCPUs (AMD EPYC)."]}